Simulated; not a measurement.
{"material": "amorphous Hf₅₉Zr₂₁Y₂₀ oxide", "family": "amorphous high-κ oxides", "design": {"base": "Hf", "second": "Zr", "second_percent": 21, "third": "Y", "third_percent": 20, "fourth": null, "fourth_percent": 0, "nitrogen": 0}, "nominal_atomic_percent": {"Hf": 20.34, "O": 65.52, "Y": 6.9, "Zr": 7.24}, "method": "One cell of this glass, which learned potentials quenched from the melt and DFT then relaxed. One cell's values scatter about the glass's. Springs kept the hot anions from pairing. So fast a quench leaves more disorder than a real glass has, and the composition may really crystallise or unmix. VASP then calculated the cells in r²SCAN+rVV10 at one k-point, without spin. A cell counts as relaxed if no force is over 0.15 eV/Å. A learned potential proposes how the ions follow a strain or a field, and directions in which it slides are pinned. That can leave one cell's modulus a fifth too high. The moduli are Voigt's averages, an upper bound. Neighbours are counted within 1.32 times the cation's usual distance to its three nearest anions, and their means are over the cations. The mean bond length averages each kind of bond's median. The formation energy is from the elements' crystals and molecules, whose runs had their own cutoff and k-meshes, with no correction. The electrons' responses are plain r²SCAN's. The spectrum is of independent electrons on a finer mesh, with the empty bands raised by HSE06's shift. Tauc's line is fitted where α is 30,000 to 200,000 per cm, and no gap is given where it ends well below the cells' lowest transitions. The index is at 633 nm, from ε∞ in a finite field, with that spectrum's dispersion.", "check_against_measurements": {"summary": "Against measurements on dense films and bulk glasses of oxides and oxynitrides, this method's mean error, and its root-mean-square error in a change, were: density 1% low and 5% (45 cases); Young's modulus 18% low and 21% (29 cases); index 1% high and 3% (34 cases); dielectric constant κ 3% low and 37% (76 cases); Tauc gap 13% low and 23% (31 cases, and 1 with no value). Over amorphous materials of all sorts, they were 1% high and 2% for 50 bond lengths, and 1% high and 13% for 53 coordination numbers. No formation energy or thermal conductivity was compared.", "properties": {"density": {"bar": "met", "least_change_taken_as_resolved": "12%"}, "Young's modulus": {"bar": "missed, with an error in a change of 21% (23% among films), against a bar of 11% and 64% for predicting no change", "least_change_taken_as_resolved": "26%"}, "refractive index": {"bar": "missed, with an error in a change of 4.1% among films, against a bar of 3.5% and 19% for predicting no change", "least_change_taken_as_resolved": "7%"}, "dielectric constant κ": {"bar": "missed, with an error in a change of 37% (45% among films), against a bar of 15% and 90% for predicting no change", "least_change_taken_as_resolved": "57%"}, "Tauc gap": {"bar": "missed, with an error in a change of 23%, against a bar of 9% and 39% for predicting no change", "least_change_taken_as_resolved": "26%"}, "mean bond length": {"bar": "missed, with an error in a change of 2.7% among films, against a bar of 2% and 22% for predicting no change", "least_change_taken_as_resolved": "4%"}, "mean coordination number": {"bar": "missed, with an error in a change of 13% (15% among films), against a bar of 10% and 69% for predicting no change", "least_change_taken_as_resolved": "17%"}}}, "atoms_in_the_cell": {"Hf": 20, "O": 63, "Y": 6, "Zr": 7}, "density_g_per_cm3": 7.933, "youngs_modulus_gpa": 135.24, "mean_coordination": 6.606, "mean_bond_length_angstrom": 2.159, "formation_energy_ev_per_atom": -3.753, "bulk_modulus_gpa": 134.971, "shear_modulus_gpa": 50.728, "failures": [], "structure_from_the_learned_potential": {"cubic_cell_side_angstrom": 10.665, "positions_angstrom": {"Hf": [[0.036, 7.555, 4.976], [8.503, 4.642, 5.223], [9.113, 9.505, 2.595], [1.747, 9.798, 6.921], [4.852, 9.398, 2.722], [5.086, 2.544, 0.694], [3.4, 8.876, 9.32], [2.179, 4.558, 3.291], [6.784, 1.133, 2.834], [6.791, 6.919, 8.051], [7.117, 8.407, 0.512], [3.563, 7.2, 5.465], [7.137, 7.404, 4.823], [1.766, 5.414, 0.172], [4.721, 6.184, 0.274], [5.343, 4.196, 4.241], [2.1, 1.77, 9.145], [10.217, 7.268, 8.473], [1.393, 8.485, 1.364], [9.661, 2.022, 7.929]], "O": [[9.724, 3.607, 6.481], [8.007, 2.817, 8.795], [8.466, 7.676, 1.825], [4.686, 0.683, 1.855], [5.312, 7.844, 1.444], [5.916, 2.943, 2.739], [0.788, 5.701, 9.057], [3.536, 3.041, 3.839], [8.604, 8.939, 4.609], [9.02, 6.447, 4.304], [5.694, 0.126, 4.251], [6.664, 5.645, 3.92], [10.489, 6.224, 6.611], [2.853, 9.333, 2.564], [8.873, 0.361, 8.868], [0.993, 1.976, 2.945], [0.531, 3.109, 8.57], [1.881, 8.387, 5.319], [1.709, 0.875, 5.738], [8.702, 5.812, 8.796], [0.14, 10.21, 1.564], [3.769, 5.648, 4.174], [8.8, 0.953, 3.082], [3.121, 2.259, 0.198], [5.114, 6.568, 6.577], [8.872, 4.327, 0.817], [0.0, 8.398, 10.131], [6.71, 8.576, 6.533], [6.899, 9.722, 2.284], [3.805, 9.053, 6.755], [5.856, 9.605, 9.973], [4.581, 1.306, 6.373], [8.485, 10.004, 0.402], [0.972, 6.013, 3.926], [6.148, 4.817, 8.315], [5.807, 4.405, 0.418], [0.087, 8.377, 3.114], [1.852, 8.304, 8.333], [4.721, 7.187, 9.008], [2.872, 7.411, 0.187], [0.612, 6.679, 1.148], [8.318, 8.264, 8.578], [10.485, 8.779, 6.818], [2.173, 9.942, 0.016], [5.134, 8.249, 4.4], [6.696, 0.404, 7.481], [5.484, 1.979, 9.457], [0.598, 0.47, 8.3], [0.895, 4.224, 1.597], [9.349, 1.026, 6.237], [6.786, 6.609, 10.289], [7.022, 1.618, 0.819], [3.077, 0.124, 8.416], [7.683, 6.207, 6.365], [4.632, 3.896, 6.162], [7.003, 3.317, 5.32], [3.316, 5.213, 1.627], [3.47, 4.992, 9.718], [2.821, 3.198, 7.741], [0.539, 1.573, 0.016], [9.444, 3.788, 3.629], [1.43, 3.686, 5.311], [2.561, 5.898, 6.76]], "Y": [[9.717, 5.808, 2.319], [9.995, 2.569, 1.61], [8.54, 9.786, 6.875], [2.314, 0.822, 1.723], [6.136, 2.637, 7.311], [10.527, 2.061, 4.748]], "Zr": [[7.659, 4.563, 9.937], [5.35, 10.143, 6.151], [3.057, 2.421, 5.748], [10.387, 10.344, 10.151], [6.971, 0.552, 9.684], [0.914, 4.624, 7.178], [4.135, 5.174, 7.807]]}}, "structure_relaxed_by_dft": {"cubic_cell_side_angstrom": 10.637, "positions_angstrom": {"Hf": [[0.048, 7.52, 4.957], [8.474, 4.641, 5.208], [9.084, 9.493, 2.59], [1.738, 9.764, 6.901], [4.853, 9.383, 2.708], [5.069, 2.548, 0.699], [3.403, 8.845, 9.289], [2.136, 4.481, 3.277], [6.772, 1.147, 2.84], [6.768, 6.903, 8.027], [7.111, 8.383, 0.495], [3.551, 7.161, 5.434], [7.108, 7.389, 4.814], [1.77, 5.403, 0.173], [4.711, 6.162, 0.288], [5.318, 4.189, 4.229], [2.104, 1.767, 9.127], [10.203, 7.259, 8.451], [1.391, 8.468, 1.365], [9.64, 2.012, 7.906]], "O": [[9.699, 3.592, 6.466], [7.978, 2.785, 8.779], [8.45, 7.665, 1.814], [4.685, 0.689, 1.852], [5.312, 7.826, 1.439], [5.902, 2.948, 2.728], [0.794, 5.7, 9.033], [3.536, 2.996, 3.824], [8.553, 8.931, 4.593], [8.988, 6.443, 4.287], [5.683, 0.124, 4.242], [6.654, 5.629, 3.914], [10.458, 6.204, 6.592], [2.859, 9.317, 2.561], [8.857, 0.355, 8.838], [1.033, 2.069, 2.939], [0.526, 3.107, 8.569], [1.886, 8.366, 5.294], [1.683, 0.856, 5.706], [8.695, 5.798, 8.775], [0.15, 10.209, 1.575], [3.737, 5.607, 4.151], [8.8, 0.968, 3.083], [3.107, 2.262, 0.205], [5.114, 6.533, 6.529], [8.843, 4.31, 0.808], [0.001, 8.374, 10.118], [6.678, 8.539, 6.535], [6.893, 9.715, 2.27], [3.789, 8.999, 6.767], [5.83, 9.581, 9.942], [4.559, 1.287, 6.354], [8.469, 9.992, 0.402], [0.962, 5.982, 3.911], [6.136, 4.794, 8.282], [5.803, 4.4, 0.42], [0.087, 8.369, 3.112], [1.831, 8.273, 8.318], [4.705, 7.149, 8.967], [2.875, 7.388, 0.194], [0.617, 6.667, 1.158], [8.293, 8.25, 8.579], [10.456, 8.759, 6.795], [2.168, 9.922, 0.013], [5.117, 8.234, 4.391], [6.669, 0.391, 7.466], [5.462, 1.981, 9.436], [0.603, 0.476, 8.275], [0.864, 4.228, 1.578], [9.314, 1.017, 6.213], [6.764, 6.59, 10.248], [7.007, 1.622, 0.827], [3.073, 0.111, 8.39], [7.676, 6.194, 6.354], [4.604, 3.877, 6.138], [6.978, 3.307, 5.305], [3.316, 5.16, 1.622], [3.465, 4.978, 9.69], [2.813, 3.184, 7.727], [0.551, 1.572, 0.017], [9.419, 3.789, 3.618], [1.429, 3.686, 5.297], [2.554, 5.884, 6.734]], "Y": [[9.682, 5.789, 2.302], [9.955, 2.568, 1.592], [8.507, 9.756, 6.856], [2.311, 0.826, 1.732], [6.116, 2.618, 7.288], [10.477, 2.056, 4.724]], "Zr": [[7.634, 4.551, 9.902], [5.321, 10.099, 6.141], [3.04, 2.402, 5.728], [10.371, 10.325, 10.131], [6.961, 0.561, 9.661], [0.909, 4.608, 7.169], [4.126, 5.156, 7.786]]}}, "run_times": ["melt and quench on the learned potential PET-MAD-S 1.6 (with VASP's single points, to correct its pressure), 6 runs (96 to 104 atoms): 6,639 to 10,808 s each on 4 vCPUs (AMD EPYC).", "r²SCAN+rVV10 relaxation in VASP, 6 runs (96 to 104 atoms): 449 to 861 s each on 16 vCPUs (AMD EPYC).", "r²SCAN response to a field in VASP, 4 runs (96 to 104 atoms): 1,486 to 2,405 s each on 16 vCPUs (AMD EPYC).", "r²SCAN+rVV10 force constants in VASP, 4 runs (96 to 104 atoms): 813 to 1,721 s each on 16 vCPUs (AMD EPYC).", "r²SCAN+rVV10 elastic constants in VASP, 6 runs (96 to 104 atoms): 958 to 1,229 s each on 16 vCPUs (AMD EPYC).", "HSE06 levels in VASP, 4 runs (96 to 104 atoms): 219 to 422 s each on 16 vCPUs (AMD EPYC, Intel Xeon).", "r²SCAN optical spectrum in VASP, 4 runs (96 to 104 atoms): 571 to 1,745 s each on 16 vCPUs (AMD EPYC, Intel Xeon)."]}